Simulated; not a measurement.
{"formula": "HgFeCl2", "space_group": "C2/m", "property": "effective masses", "method": {"name": "r²SCAN+U+rVV10 without spin–orbit coupling or phonons, as the bare bands' conductivity masses, averaged over each edge's carriers at 300 K", "program": "The DFT code and BoltzTraP2 26.3.1", "known_error": "We have no test on magnets, whose masses depend strongly on the functional and the U."}, "notes": ["The layers lie in the ab plane.", "A carrier's mass is the harmonic mean over directions.", "The distance to the next band is the least at one k-point, among the states within 0.1 eV of the edge.", "The moments are held in their order, which a real crystal may have lost at 300 K. Another order, even of nearly the same energy, can halve or double a heavy mass.", "Values are capped at 50 mₑ. A heavier mass is only rough, and the interpolation's noise can make it far too light.", "These masses can depend strongly on the U, and with the same U two codes differed by a quarter in one of our tests. Real carriers in such a crystal may hop as small polarons, which are left out.", "The remaining notes are on the crystal's structure and ground state.", "In our tests on five chlorides and bromides, the gap in r²SCAN with a U was up to 1.5 eV too narrow.", "r²SCAN+U+rVV10 can choose the wrong magnetic order, or give one to a crystal that really has none."], "caution": "The crystal's structure or ground state is in some doubt; see the notes after the results.", "values": {"electron_mass_mₑ": 2.1, "electron_masses_by_direction_mₑ": {"along b": 0.8, "along a": 5.8, "normal to the ab plane": "over 50"}, "electron_mass_within_layers_mₑ": 1.4, "electron_density_of_states_mass_mₑ": 3.0, "effective_density_of_conduction_states_at_300_K_per_cm3": 1.3e+20, "distance_to_the_next_conduction_band_of_its_spin_eV": 0.99, "hole_mass_mₑ": 0.75, "hole_masses_by_direction_mₑ": {"along b": 0.41, "along a": 0.63, "normal to the ab plane": "over 50"}, "hole_mass_within_layers_mₑ": 0.5, "hole_density_of_states_mass_mₑ": 2.6, "effective_density_of_valence_states_at_300_K_per_cm3": 1e+20, "distance_to_the_next_valence_band_of_its_spin_eV": 0.0}, "structure": {"cell": {"a": 6.204, "b": 3.506, "c": 9.25, "beta": 102.73}, "sites": [["Hg", "2a", 0, 0, 0], ["Fe", "2d", 0, 0.5, 0.5], ["Cl", "4i", 0.2165, 0, 0.6551]], "relaxed_in": "r²SCAN+U+rVV10 (U = 2.5 eV on Fe)", "starting_structure": "a calculated one from the Alexandria database"}, "ground_state": {"method": "r²SCAN+U+rVV10", "program": "dft", "energy_above_hull_meV_per_atom": 60, "magnetic_order": "antiferromagnetic", "kind_of_order_is_decided_in_this_method": false}, "notes_on_the_results": {"notes": ["Electrons: 0.80 mₑ along b, 5.78 along a and 3200 normal to the ab plane, with a harmonic mean of 2.12. Within the layers the mass runs from 0.80 mₑ along b to 5.78 along a, with a harmonic mean of 1.41. Their density-of-states mass, with all bands and valleys, is 2.98 mₑ. At the edge's own wavevector, the next band of its spin lies 1.16 eV higher. Among the states within 0.1 eV of the edge, that vertical distance falls to about 0.99 eV.", "Holes: 0.41 mₑ along b, 0.63 along a and 270 normal to the ab plane, with a harmonic mean of 0.75. Within the layers the mass runs from 0.41 mₑ along b to 0.63 along a, with a harmonic mean of 0.50. Their density-of-states mass, with all bands and valleys, is 2.56 mₑ. At the edge's own wavevector, the next band of its spin lies 0.01 eV lower. Among the states within 0.1 eV of the edge, that vertical distance falls to zero.", "The magnetic cell is twice as large as the crystal's primitive cell. That folds the bands, so the next band can be the same one, brought from another wavevector.", "The remaining notes are on the crystal's structure and ground state.", "The crystal's structure is within 0.1 Å of space group R-3m.", "The magnetic order is undecided, since the lowest states are too close to rank with confidence."]}, "run_times": {"this_property": ["r²SCAN+U+rVV10 single point with band energies, 6 runs (8 atoms, 216 k-points, spin-polarised): from 10 s (bands at 1 k-point) to 41 s (bands at 288 k-points) on 16 vCPUs (Intel Xeon), summing to 2.6 min.", "BoltzTraP2, band interpolation and Boltzmann transport (8 atoms, 6 bands, 581 irreducible k-points): 10 s on 4 vCPUs (AMD EPYC).", "Together these used 42 vCPU-minutes."]}}